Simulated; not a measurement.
{"formula": "KPbInF6", "space_group": "Imma", "property": "spin–orbit splittings at the band edges", "method": {"name": "r²SCAN with spin–orbit coupling", "program": "dft", "known_error": "In our tests on 11 semiconductors with no atom heavier than tellurium, r²SCAN's split-off energies were typically 5% under the measured ones (in Carrier and Wei, arXiv:cond-mat/0403409), while its gaps are usually too narrow, and its spin splittings have had only one test against measurement (Sakano et al., arXiv:1205.3005)."}, "notes": ["The bands, and so the gap, were made self-consistent with spin–orbit coupling, with no atom moved.", "The crystal has an inversion, which with time reversal keeps every level twofold, so no band's spins are split.", "Coordinates of k are in the reciprocal axes of the conventional cell.", "The remaining notes are on the crystal's structure and ground state.", "Without spin–orbit coupling, the gap in r²SCAN of a halide of Tl or Pb is typically about 10% too narrow.", "With spin–orbit coupling a gap in r²SCAN is usually too narrow, so it needn't be nearer the real one than the gap without."], "values": {"r²SCAN_gap_without_the_coupling_eV": 4.16, "r²SCAN_gap_with_the_coupling_eV": 3.95, "valence_top_at": "near k = (0, 0.58, 0)", "conduction_bottom_at": "zone-boundary point k = (0, 0, 1)", "valence_spin_splitting_meV": 0, "valence_spin_splitting_coefficient_α_eV_Å": 0, "conduction_spin_splitting_meV": 0, "conduction_spin_splitting_coefficient_α_eV_Å": 0}, "structure": {"cell": {"a": 7.74, "b": 7.792, "c": 10.723}, "sites": [["K", "4e", 0, 0.25, 0.6541], ["Pb", "4c", 0.25, 0.25, 0.25], ["In", "4a", 0, 0, 0], ["F", "4e", 0, 0.25, 0.0768], ["F", "4e", 0, 0.25, 0.3822], ["F", "16j", 0.1854, 0.0401, 0.8667]], "relaxed_in": "r²SCAN", "starting_structure": "a calculated one from the Alexandria database"}, "ground_state": {"method": "r²SCAN", "program": "dft", "energy_above_hull_meV_per_atom": 77, "magnetic_order": "none"}, "notes_on_the_results": {"notes": ["Without the coupling, neither edge is a threefold level that lies clear of the other bands, so no split-off energy is given."]}, "run_times": {"this_property": ["r²SCAN+SOC single point with band energies (18 atoms, 3×3×3 k-mesh, with a search for the band edges over many further k-points): 13 s on 16 vCPUs (Intel Xeon)."]}}